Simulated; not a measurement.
{"formula": "LiBaHgF6", "space_group": "P312", "property": "magnetocrystalline anisotropy and orbital moments", "method": {"name": "r²SCAN with spin–orbit coupling, by second variation with a local stand-in for r²SCAN's exchange–correlation kernel in the spins' response", "program": "dft", "known_error": "On 20 ferromagnetic metals in our tests, given their measured structures and orders, it had the measured easy direction for 15 and the anisotropy constant within a factor of two for 10, but another order can reverse its sign."}, "notes": ["These values belong to the calculated collinear order, which may well not be the real one, and another order would have others.", "The finest k-mesh has 2,744 points, with 90 empty bands and a smearing of 0.1 eV.", "The remaining notes are on the crystal's structure and ground state.", "Without a U, r²SCAN can turn an insulating oxide or halide with moments into a metal.", "r²SCAN can give a metal moments that are too large, or that the real one lacks, and can choose the wrong order."], "caution": "The crystal's structure or ground state is in some doubt; see the notes after the results.", "values": {"anisotropy_constant_MJ_per_m3": null}, "structure": {"cell": {"a": 5.489, "c": 5.642}, "sites": [["Li", "1a", 0, 0, 0], ["Ba", "1d", "1/3", "2/3", 0.5], ["Hg", "1e", "2/3", "1/3", 0], ["F", "6l", 0.3137, 0.0305, 0.7874]], "relaxed_in": "r²SCAN", "starting_structure": "a calculated one from the Alexandria database"}, "ground_state": {"method": "r²SCAN", "program": "dft", "energy_above_hull_meV_per_atom": 76, "magnetic_order": "ferromagnetic", "kind_of_order_is_decided_in_this_method": false}, "notes_on_the_results": {"notes": ["None of the figures below is given as a value, since it is an oxide or a halide that comes out as a metal, which is often false and then spoils the anisotropy.", "Spin–orbit coupling is added to the collinear state by second variation. In r²SCAN the spin moments within atomic spheres are Hg 0.30, F 0.12 μB. The net spin moment gives μ₀M = 0.08 T.", "The easy axis comes out as c. Spins at right angles to it, along [1 −1 0], cost 0.024 meV per magnetic atom more, so K = 0.026 MJ/m³, to within about 0.066 from the k-points and their smearing.", "Orbital moments within atomic spheres, in second variation, with the spins along c and then along [1 −1 0], and positive where parallel to the atom's spin: Hg 0.136 and 0.127; F −0.008 and −0.007 μB.", "The remaining notes are on the crystal's structure and ground state.", "The magnetic order is undecided, since the lowest states are too close to rank with confidence.", "The Hg ions lie on a symmetry axis and, by a rough count from the net moment, may have their d level partly filled. Uniform strains that split it led to no clearly lower state, but no run started from a Jahn–Teller distortion that alternates from ion to ion. So r²SCAN could have missed a gap that needs such a distortion, or an order of the orbitals or charges."]}, "run_times": {"this_property": ["r²SCAN single point with force-theorem magnetic anisotropy, 2 runs (9 atoms, 7×7×7 k-mesh, spin-polarised): 68 s and 2.6 min (14×14×14 k-mesh for the non-self-consistent bands) on 16 vCPUs (Intel Xeon).", "pymatgen, Ewald sums of magnetic dipoles: 2 s on 4 vCPUs (Intel Xeon).", "Together these used 60 vCPU-minutes."]}}